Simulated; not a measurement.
{"formula": "Bi2OSe2", "space_group": "P4/nmm", "property": "surface energy and band edges", "of": {"face": "(1 0 0)", "termination": "Bi2OSe2, with Bi2OSe2 at 2.02 Å beneath it as cut"}, "method": {"name": "r²SCAN+rVV10 on a slab, with HSE06 for the band edges that are marked so", "program": "dft", "known_error": "In our tests on ten faces, ionisation energies were on average 0.4 eV off in HSE06 and 0.8 in r²SCAN, and up to 1.1 and 1.7 too low (MgO), and seven faces' affinities 0.3 and 0.4 eV off on average, and up to 0.9 and 1.2; the surface energy is untested."}, "notes": ["The band edges are the crystal's own, and leave out the face's states in the gap.", "Layers, chains or molecules can stay where the learned potential left them, with forces under the limit, so the outer atoms' moves are unsure.", "The cut breaks 13.5 Bi–Se (2.91 to 3.21 Å) and 3.4 Bi–O (2.36 Å) bonds per nm², for the two new faces together.", "The slab is bare and stoichiometric. A learned potential (PET-OMat) chose its cut and starting positions, from which r²SCAN+rVV10 relaxed it, with its middle held. A reconstruction may have been missed.", "The remaining notes are on the crystal's structure and ground state.", "The ground state's two gaps alone don't show whether spin–orbit coupling has inverted the bands.", "Without spin–orbit coupling, the gap in r²SCAN+rVV10 of a compound of Pb, Bi or Po can be far wider than the real one, as it is in PbTe and Bi₂Te₃.", "With spin–orbit coupling a gap in r²SCAN+rVV10 is usually too narrow, unless the bands are inverted, so it needn't be nearer the real one than the gap without."], "caution": "Some of these results are doubtful; see the notes after them.", "values": {"surface_energy_J_per_m2": 0.57, "ionisation_energy_eV": 5.11, "electron_affinity_eV": 4.15, "ionisation_energy_hse06_eV": 5.18, "electron_affinity_hse06_eV": 4.08, "gap_at_face_eV": 0.66, "empty_surface_states_below_conduction_bottom_eV": 0.3, "tensile_surface_stress_averaged_over_directions_N_per_m": 0.4, "outer_atoms_move_out_from_slab_middle_A": {"Bi": {"least": -0.44, "greatest": 0.02}, "O": -0.34, "Se": {"least": -0.03, "greatest": 0.2}}}, "structure": {"origin_choice": 2, "cell": {"a": 4.04, "c": 14.621}, "sites": [["Bi", "2c", 0.25, 0.25, 0.0835], ["Bi", "2c", 0.25, 0.25, 0.6365], ["O", "2a", 0.75, 0.25, 0], ["Se", "2c", 0.25, 0.25, 0.3999], ["Se", "2c", 0.25, 0.25, 0.8168]], "relaxed_in": "r²SCAN+rVV10", "starting_structure": "a calculated one from the Materials Project", "slab": {"atoms": 50, "thickness_A": 20.2, "surface_cell": {"a": 4.04, "b": 14.62, "gamma": 90.0}}}, "ground_state": {"method": "r²SCAN+rVV10", "program": "dft", "energy_above_hull_meV_per_atom": 32, "magnetic_order": "none"}, "notes_on_the_results": {"notes": ["The surface energy isn't converged with thickness: a thinner slab gives 0.48 J/m².", "The values leave out spin–orbit coupling, which takes the crystal's gap from 0.96 to 0.38 eV, and can move both band edges. If it inverts the bands, the real face may have states that cross the gap."]}, "run_times": {"this_property": ["The learned potential PET-OMat, first guess at the structure, which DFT may not use (10 atoms): 11 s on 4 vCPUs (AMD EPYC).", "The learned potential PET-OMat, screening and relaxations of candidate slabs, 3 runs (at most 128 atoms): from 30 s (1 face) to 3.4 min (14 faces) on 16 vCPUs, summing to 4.9 min.", "r²SCAN+rVV10 relaxation in a fixed cell (10 atoms, 16 k-points, cell with vacuum, 5 steps): 44 s on 4 vCPUs (AMD EPYC).", "r²SCAN+rVV10 relaxation in a fixed cell, 7 runs (cell with vacuum): from 22 s (20 atoms, 16 k-points, 2 steps) to 19 min (50 atoms, 12 k-points, 7 steps) on 16 vCPUs (AMD EPYC), summing to 55 min.", "r²SCAN+rVV10 single point, 9 runs: from 9 s (10 atoms, 50 k-points) to 1.8 min (30 atoms, 4 k-points, cell with vacuum) on 4 vCPUs, summing to 5.6 min.", "r²SCAN+rVV10 single point, 7 runs (cell with vacuum): from 24 s (30 atoms, 8 k-points) to 2.8 min (50 atoms, 14 k-points) on 16 vCPUs, summing to 10 min.", "r²SCAN+rVV10 single point with band energies, 4 runs (cell with vacuum): from 29 s (20 atoms, 49 k-points, bands at 23 k-points) to 5.0 min (50 atoms, 14 k-points, bands at 21 k-points) on 16 vCPUs, summing to 15 min.", "r²SCAN+rVV10 single point with band energies, 2 runs (10 atoms, bands at 1 k-point): 14 s (36 k-points) and 18 s (98 k-points) on 4 vCPUs (AMD EPYC).", "HSE06 single point with band energies (10 atoms, 98 k-points, bands at 3 k-points): 61 s on 16 vCPUs (AMD EPYC).", "HSE06 single point, 4 runs (cell with vacuum): from 37 s (10 atoms, 16 k-points) to 16 min (30 atoms, 8 k-points) on 16 vCPUs (AMD EPYC), summing to 33 min.", "Together these used 32 vCPU-hours.", "These runs were for 4 cuts of its faces together."]}}